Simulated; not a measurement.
{"material": "ScRe₂ on ZnO(10-10)", "family": "contacts to zinc oxide and gallium oxide", "design": {"semiconductor": "ZnO", "face": "(10-10)", "contact": "ScRe2"}, "name": "ScRe₂ on ZnO(10-10)", "semiconductor": "ZnO", "semiconductor_face": "(10-10)", "contact": "ScRe2", "contact_structure": "relaxed from COD 1522214", "contact_space_group": "P6_3/mmc", "spin": "none, so any magnetic order is left out", "terminating_element": null, "segregated_element": null, "method": "Periodic cells of alternating semiconductor and contact, each with two interfaces and its own orientation of the contact, which takes the strain. The learned potential PET-MAD chose each cell's endings and arrangement. Our DFT code then relaxed all but the semiconductor's middle in r²SCAN (PAW, 480 eV). A barrier joins r²SCAN's Fermi level to the bulk's HSE06 band edges through the electrostatic potential in that middle, with spin–orbit coupling in the valence edge. It and the interface energy are means of the cell's two interfaces. The interface energy is against the bulk semiconductor and the strained contact, whose strain energy is the learned potential's, at the chemical potentials given, which are in the middle of any range that is left free, and against the pure element for any added atoms. That with no reservoir has each cell at the potentials that favour it least, of those that the two crystals allow. A relaxation has settled once its forces are under 0.12 eV/Å and the next step promises under 0.03 eV, or once they are under 0.35 eV/Å and two steps have gained under 0.03 eV.", "check_against_measurements": {"summary": "This method failed its comparison with measurements on such contacts. Against published electron barriers of 28 contacts on ZnO and β-Ga₂O₃, it was 0.57 eV off (root mean square), and 0.28 eV too low on average. The difference between two contacts was 0.75 eV off, which is worse than the 0.25 eV of predicting none, as it makes barriers vary with the metal far more than measured ones do. Compounds and interface energies are unchecked. That comparison came before the search was made to favour stoichiometric faces, and a rerun of most of its cases was still worse than predicting none. The calculated gaps of ZnO and β-Ga₂O₃ are only 2.50 and 4.19 eV, against a measured 3.35 (as quoted in Allen's thesis, University of Canterbury, 2008) and 4.88 (as quoted by Mock et al., Physical Review B 96, 245205, 2017), so hole barriers are probably too low. So these values are this method's, and aren't known to be a real contact's.", "properties": {}}, "notes": ["every interface is clean and at 0 K; the search lets the outer 3 to 4 Å of each crystal mix, which for a reactive metal can take up most or all of the contact, as that may be only 11 Å thick", "the search is short and can miss the lowest arrangement, and the barriers have no image lowering or band bending", "the k-mesh is shifted to leave out the zone's centre, so states at a band's very edge aren't sampled; a negative barrier means that the Fermi level lies in the band, and its size is rough", "VASP supplied the band edges' small steps from the k-mesh to the true extrema, and the spin–orbit shift", "in choosing the cells, any more or less O than a stoichiometric face has was priced at whichever end of the semiconductor's range of chemical potentials favours it least"], "caution": "Some of these results are doubtful; see the notes after them.", "electron_barrier_eV": -0.15, "hole_barrier_eV": 2.65, "hse06_band_gap_eV": 2.5, "interface_energy_J_per_m2": -1.5, "interface_energy_with_no_reservoir_J_per_m2": -0.17, "values_are": "means over the cells", "cells_without_a_result": 0, "barrier_standard_error_eV": 0.27, "barrier_standard_error_is": "from the 0.27 eV by which such a contact's cells usually scatter", "chemical_potentials_against_the_elements_eV": {"Zn": -1.64, "O": -1.64, "Sc": -0.59, "Re": -0.3}, "cells": [{"contact_face": "(0001)", "contact_strains_percent": [6.6, -0.7], "area_angstrom2": 50.8, "formula": "O47Re26Sc19Zn44", "electron_barrier_eV": -0.15, "hole_barrier_eV": 2.65, "interface_energy_J_per_m2": -1.5, "k_mesh": [6, 4, 1], "largest_force_eV_per_angstrom": 0.087, "relaxation_settled": true, "thickest_mixed_layer_angstrom": 1.9, "contact_atoms": 45, "contact_atoms_over_3.6_angstrom_from_the_semiconductors": 26, "structure_from_the_learned_potential": {"lattice_angstrom": [[0.0, 5.226, 0.0], [-9.716, 0.0, 0.0], [-0.829, 2.164, 36.971]], "species": ["Re", "Re", "Re", "Re", "Re", "Re", "Sc", "Sc", "Re", "Re", "Sc", "O", "O", "O", "Sc", "O", "Zn", "Sc", "Zn", "Zn", "O", "O", "Zn", "Zn", "O", "Zn", "O", "O", "Zn", "O", "O", "O", "Zn", "Zn", "Zn", "Zn", "O", "Zn", "O", "Zn", "O", "Zn", "O", "Zn", "O", "Zn", "O", "Zn", "O", "Zn", "O", "Zn", "O", "Zn", "O", "Zn", "O", "Zn", "O", "Zn", "O", "Zn", "O", "Zn", "O", "Zn", "O", "Zn", "O", "Zn", "O", "Zn", "O", "Zn", "O", "Zn", "O", "Zn", "O", "Zn", "O", "Zn", "O", "Zn", "Zn", "Zn", "O", "O", "O", "O", "O", "Zn", "O", "Zn", "Zn", "Sc", "Zn", "O", "Sc", "Zn", "O", "Zn", "O", "Zn", "O", "Sc", "O", "Sc", "Re", "Re", "Sc", "Sc", "Re", "Re", "Re", "Re", "Re", "Re", "Sc", "Sc", "Re", "Re", "Sc", "Sc", "Re", "Re", "Re", "Re", "Re", "Re", "Sc", "Sc", "Re", "Re", "Sc", "Sc"], "cartesian_positions_angstrom": [[-6.681, 2.05, -14.482], [-6.741, 4.544, -14.423], [-1.884, 4.746, -14.38], [-9.059, 3.343, -14.392], [-1.903, 2.027, -14.31], [-4.185, 0.758, -14.256], [-9.228, 0.734, -12.89], [-4.048, 3.45, -12.55], [-5.908, 0.577, -12.503], [-0.964, 3.26, -12.44], [-7.475, 3.094, -11.922], [-7.744, 1.086, -11.442], [-2.617, 3.674, -11.003], [-0.531, 1.89, -10.932], [-1.905, 0.354, -10.626], [-7.902, 3.546, -9.984], [-5.184, 0.478, -9.939], [-8.166, 0.271, -9.734], [-3.667, 2.865, -9.42], [-0.109, 3.027, -9.394], [-3.261, 0.88, -9.299], [-0.393, 5.057, -9.299], [-6.056, 3.069, -9.303], [-6.348, 0.109, -7.584], [-3.207, 3.317, -7.546], [-3.256, 0.061, -7.468], [-0.01, 3.056, -7.471], [-6.443, 3.308, -7.378], [-0.109, 5.056, -7.252], [-8.112, 0.568, -6.661], [-1.666, 0.611, -6.482], [-4.836, 0.689, -6.497], [-1.683, 2.575, -6.532], [-4.808, 2.667, -6.51], [-8.044, 2.571, -6.539], [-4.858, 0.012, -4.64], [-4.849, 3.265, -4.658], [-1.63, -0.019, -4.598], [-1.619, 3.235, -4.696], [-8.087, 0.001, -4.676], [-8.103, 3.241, -4.702], [-6.478, 2.62, -3.74], [-6.478, 0.64, -3.74], [-3.239, 2.62, -3.74], [-3.239, 0.64, -3.74], [0.0, 2.62, -3.74], [0.0, 0.64, -3.74], [-3.239, 0.008, -1.87], [-3.239, 3.253, -1.87], [0.0, 0.008, -1.87], [0.0, 3.253, -1.87], [-6.478, 0.008, -1.87], [-6.478, 3.253, -1.87], [-4.858, 2.62, -0.935], [-4.858, 0.64, -0.935], [-1.619, 2.62, -0.935], [-1.619, 0.64, -0.935], [-8.097, 2.62, -0.935], [-8.097, 0.64, -0.935], [-1.619, 0.008, 0.935], [-1.619, 3.253, 0.935], [-8.097, 0.008, 0.935], [-8.097, 3.253, 0.935], [-4.858, 0.008, 0.935], [-4.858, 3.253, 0.935], [-3.239, 2.62, 1.87], [-3.239, 0.64, 1.87], [0.0, 2.62, 1.87], [0.0, 0.64, 1.87], [-6.478, 2.62, 1.87], [-6.478, 0.64, 1.87], [0.0, 0.008, 3.74], [0.0, 3.253, 3.74], [-6.478, 0.008, 3.74], [-6.478, 3.253, 3.74], [-3.239, 0.008, 3.74], [-3.239, 3.253, 3.74], [-1.611, 2.621, 4.656], [-1.632, 0.64, 4.657], [-8.097, 2.618, 4.653], [-8.105, 0.634, 4.704], [-4.852, 2.636, 4.672], [-4.859, 0.65, 4.681], [-1.73, 5.157, 6.437], [-4.87, 5.26, 6.517], [-8.171, 5.241, 6.563], [-8.086, 3.258, 6.527], [-1.519, 3.185, 6.558], [-4.744, 3.263, 6.578], [-6.491, 0.746, 7.44], [-0.164, 0.525, 7.479], [-6.425, 2.85, 7.502], [-3.273, 0.602, 7.554], [-3.111, 2.585, 7.55], [-9.638, 2.524, 7.616], [-0.752, 4.888, 9.265], [-3.728, 4.955, 9.289], [-2.383, 3.442, 9.294], [-6.507, 0.864, 9.429], [-7.948, 3.235, 9.612], [-8.343, 5.256, 9.69], [-5.627, 3.637, 10.011], [-2.284, 0.824, 10.24], [-0.262, 2.21, 10.3], [-5.063, 1.738, 10.792], [-3.178, 2.566, 11.037], [-0.494, 4.168, 11.242], [-8.446, 0.107, 11.729], [-6.686, 2.728, 12.244], [-1.715, 0.41, 12.256], [-5.03, 0.282, 12.5], [-0.27, 2.96, 12.887], [-2.72, 1.696, 14.14], [-2.727, 4.208, 14.143], [-5.005, 2.912, 14.158], [-7.55, 1.506, 14.22], [-7.519, 4.233, 14.218], [-0.16, 0.333, 14.353], [-0.239, 2.942, 15.874], [-5.05, 0.287, 15.75], [-1.84, 0.324, 16.26], [-6.653, 2.88, 16.253], [-3.434, 2.927, 16.79], [-8.257, 0.27, 16.834], [-0.979, 4.158, 18.424], [-5.815, 1.551, 18.401], [-8.31, 2.884, 18.388], [-3.49, 0.302, 18.39], [-0.978, 1.642, 18.417], [-5.802, 4.268, 18.397], [-3.436, 2.929, 20.014], [-8.274, 0.268, 19.965], [-1.83, 0.329, 20.565], [-6.654, 2.887, 20.505], [-0.234, 2.924, 20.992], [-5.06, 0.304, 21.084]]}, "structure_relaxed_in_r2scan": {"lattice_angstrom": [[0.0, 5.226, 0.0], [-9.716, 0.0, 0.0], [-0.82, 2.054, 36.987]], "species": ["Re", "Re", "Re", "Re", "Re", "Re", "Sc", "Sc", "Re", "Re", "Sc", "O", "O", "O", "Sc", "O", "Zn", "Sc", "Zn", "Zn", "O", "O", "Zn", "Zn", "O", "Zn", "O", "O", "Zn", "O", "O", "O", "Zn", "Zn", "Zn", "Zn", "O", "Zn", "O", "Zn", "O", "Zn", "O", "Zn", "O", "Zn", "O", "Zn", "O", "Zn", "O", "Zn", "O", "Zn", "O", "Zn", "O", "Zn", "O", "Zn", "O", "Zn", "O", "Zn", "O", "Zn", "O", "Zn", "O", "Zn", "O", "Zn", "O", "Zn", "O", "Zn", "O", "Zn", "O", "Zn", "O", "Zn", "O", "Zn", "Zn", "Zn", "O", "O", "O", "O", "O", "Zn", "O", "Zn", "Zn", "Sc", "Zn", "O", "Sc", "Zn", "O", "Zn", "O", "Zn", "O", "Sc", "O", "Sc", "Re", "Re", "Sc", "Sc", "Re", "Re", "Re", "Re", "Re", "Re", "Sc", "Sc", "Re", "Re", "Sc", "Sc", "Re", "Re", "Re", "Re", "Re", "Re", "Sc", "Sc", "Re", "Re", "Sc", "Sc"], "cartesian_positions_angstrom": [[-6.69, 2.212, -14.512], [-6.689, 4.649, -14.441], [-1.916, 4.834, -14.41], [-9.106, 3.426, -14.406], [-1.911, 2.119, -14.382], [-4.184, 0.894, -14.302], [-9.187, 0.767, -12.939], [-4.077, 3.546, -12.561], [-5.909, 0.684, -12.506], [-0.973, 3.294, -12.438], [-7.435, 3.18, -11.945], [-7.782, 1.157, -11.506], [-2.645, 3.71, -11.018], [-0.593, 1.975, -10.945], [-1.862, 0.365, -10.62], [-7.883, 3.515, -9.979], [-5.146, 0.364, -10.013], [-8.112, 0.272, -9.803], [-3.668, 2.837, -9.462], [-0.087, 3.071, -9.41], [-3.25, 0.859, -9.31], [-0.343, 5.109, -9.307], [-6.052, 3.057, -9.27], [-6.37, 0.138, -7.618], [-3.206, 3.313, -7.564], [-3.26, 0.059, -7.487], [-0.014, 3.086, -7.482], [-6.45, 3.333, -7.344], [-0.086, 5.099, -7.289], [-8.115, 0.588, -6.613], [-1.665, 0.615, -6.491], [-4.836, 0.694, -6.507], [-1.677, 2.582, -6.553], [-4.808, 2.673, -6.524], [-8.052, 2.58, -6.55], [-4.861, 0.014, -4.667], [-4.845, 3.266, -4.65], [-1.629, -0.014, -4.619], [-1.621, 3.236, -4.693], [-8.083, -0.0, -4.692], [-8.105, 3.242, -4.683], [-6.478, 2.62, -3.74], [-6.478, 0.64, -3.74], [-3.239, 2.62, -3.74], [-3.239, 0.64, -3.74], [0.0, 2.62, -3.74], [0.0, 0.64, -3.74], [-3.239, 0.008, -1.87], [-3.239, 3.253, -1.87], [0.0, 0.008, -1.87], [0.0, 3.253, -1.87], [-6.478, 0.008, -1.87], [-6.478, 3.253, -1.87], [-4.858, 2.62, -0.935], [-4.858, 0.64, -0.935], [-1.619, 2.62, -0.935], [-1.619, 0.64, -0.935], [-8.097, 2.62, -0.935], [-8.097, 0.64, -0.935], [-1.619, 0.008, 0.935], [-1.619, 3.253, 0.935], [-8.097, 0.008, 0.935], [-8.097, 3.253, 0.935], [-4.858, 0.008, 0.935], [-4.858, 3.253, 0.935], [-3.239, 2.62, 1.87], [-3.239, 0.64, 1.87], [0.0, 2.62, 1.87], [0.0, 0.64, 1.87], [-6.478, 2.62, 1.87], [-6.478, 0.64, 1.87], [0.0, 0.008, 3.74], [0.0, 3.253, 3.74], [-6.478, 0.008, 3.74], [-6.478, 3.253, 3.74], [-3.239, 0.008, 3.74], [-3.239, 3.253, 3.74], [-1.607, 2.625, 4.68], [-1.631, 0.645, 4.641], [-8.098, 2.621, 4.682], [-8.107, 0.636, 4.7], [-4.854, 2.638, 4.689], [-4.862, 0.655, 4.663], [-1.722, 5.171, 6.438], [-4.896, 5.279, 6.522], [-8.172, 5.256, 6.586], [-8.082, 3.275, 6.531], [-1.5, 3.202, 6.557], [-4.74, 3.288, 6.558], [-6.502, 0.778, 7.436], [-0.168, 0.536, 7.485], [-6.412, 2.862, 7.528], [-3.274, 0.646, 7.495], [-3.102, 2.616, 7.556], [-9.615, 2.54, 7.66], [-0.774, 4.934, 9.292], [-3.747, 4.992, 9.232], [-2.402, 3.471, 9.275], [-6.517, 0.834, 9.461], [-7.894, 3.269, 9.637], [-8.362, 5.219, 9.69], [-5.568, 3.613, 9.968], [-2.363, 0.84, 10.219], [-0.189, 2.213, 10.313], [-5.072, 1.783, 10.802], [-3.14, 2.607, 11.054], [-0.529, 4.118, 11.222], [-8.449, 0.135, 11.733], [-6.69, 2.732, 12.2], [-1.695, 0.424, 12.193], [-5.11, 0.311, 12.507], [-0.256, 2.945, 12.887], [-2.744, 1.692, 14.124], [-2.72, 4.216, 14.134], [-5.033, 2.914, 14.161], [-7.566, 1.505, 14.237], [-7.519, 4.231, 14.221], [-0.186, 0.323, 14.348], [-0.231, 2.941, 15.864], [-5.084, 0.3, 15.742], [-1.869, 0.327, 16.247], [-6.669, 2.917, 16.246], [-3.434, 2.923, 16.793], [-8.255, 0.312, 16.859], [-0.981, 4.206, 18.405], [-5.806, 1.582, 18.399], [-8.339, 2.926, 18.389], [-3.477, 0.314, 18.386], [-0.979, 1.66, 18.406], [-5.809, 4.265, 18.385], [-3.422, 2.926, 19.957], [-8.274, 0.295, 19.928], [-1.849, 0.323, 20.546], [-6.656, 2.904, 20.51], [-0.229, 2.917, 20.976], [-5.054, 0.314, 21.04]]}}], "notes_on_the_results": {"notes": ["in cell 1 one or more of the contact's atoms have at least four O neighbours, as in their oxide, which the mixed layer's thickness can miss; the barrier is that of this reacted interface", "at electron barriers under 0.37 eV the Fermi level is inside r²SCAN's own conduction band, whose electrons may hold the barrier up", "in its cell the two crystals have mixed, so the interface isn't abrupt: the barrier there is that of the mixed layer found, and not of the contact's own crystal and face, and the interface energy includes the heat of that reaction, as far as this thin cell and short search let it go", "the search could add or remove atoms at the chemical potentials given, as if from a reservoir, and the interface energy includes what that gained; had the two crystals been their only source, with pure elements left over, the same cells would give −0.17 J/m², or less if those elements reacted in turn"]}, "run_times": ["structure search with the learned potential PET-MAD (136 atoms): 756 s on 16 vCPUs (AMD EPYC).", "r²SCAN relaxation in our DFT code (136 atoms): 507 s on 16 vCPUs (Intel Xeon).", "r²SCAN single point in our DFT code (136 atoms): 1,380 s on 16 vCPUs (Intel Xeon)."]}